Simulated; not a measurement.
{"material": "amorphous Ni₈₃N₁₇", "nominal_atomic_percent": {"N": 17.0, "Ni": 83.0}, "how_its_cells_were_made": "The learned potential PET-MAD-S 1.6 cooled 6 melts of about 100 atoms (starting temperature 1900 to 2200 K) at 43 to 140 K/ps, with its pressure corrected to DFT's, to 45% of their starting temperature, and then to 300 K in a few ps. VASP, in r²SCAN at one k-point, with collinear spin from a ferromagnetic start, then relaxed each glass's atoms and volume at 0 K. Springs keep nitrogen atoms from pairing while a cell is hot, so a real melt might lose that nitrogen as gas. So fast a quench leaves more disorder than a real glass has, and the composition may really crystallise or unmix.", "cell": "Number 4 of 6. One cell's values scatter about the glass's.", "atoms_in_the_cell": {"N": 16, "Ni": 81}, "structure": {"method": "A learned potential's quench, relaxed in r²SCAN by VASP.", "cubic_cell_side_angstrom": 10.017, "positions_angstrom": {"N": [[4.21, 9.72, 0.35], [6.07, 3.14, 5.53], [4.46, 6.0, 5.49], [2.24, 2.21, 1.27], [3.35, 2.78, 6.27], [6.77, 6.64, 8.19], [2.24, 6.06, 8.23], [1.23, 8.55, 8.92], [0.15, 5.7, 0.75], [9.16, 3.75, 7.96], [5.51, 8.9, 4.9], [6.86, 9.77, 2.55], [5.18, 3.33, 2.43], [0.55, 0.47, 2.87], [8.74, 7.28, 4.29], [2.59, 7.96, 1.92]], "Ni": [[8.03, 5.27, 8.04], [4.13, 7.03, 1.81], [9.24, 0.76, 4.11], [4.56, 4.79, 1.58], [1.67, 0.18, 4.26], [0.83, 6.71, 9.34], [3.73, 5.7, 7.21], [6.64, 6.67, 1.81], [8.2, 5.27, 0.76], [3.1, 2.13, 7.92], [9.97, 4.32, 9.5], [1.72, 0.26, 8.5], [8.82, 6.25, 5.79], [7.99, 2.37, 7.89], [5.6, 2.33, 3.9], [9.3, 0.62, 8.69], [5.52, 2.52, 0.87], [7.84, 7.39, 9.53], [8.15, 0.25, 6.66], [9.47, 0.68, 1.43], [2.65, 6.09, 4.93], [5.73, 9.61, 6.59], [5.25, 0.34, 1.74], [0.53, 7.05, 3.87], [2.14, 4.27, 8.55], [3.01, 0.04, 6.4], [2.91, 8.17, 3.66], [8.38, 5.76, 3.32], [6.85, 4.09, 2.39], [6.86, 0.11, 4.47], [2.67, 7.91, 7.84], [8.84, 3.28, 3.62], [9.83, 8.86, 0.01], [7.42, 1.51, 2.54], [4.25, 0.15, 4.31], [7.64, 7.92, 7.17], [4.39, 4.11, 5.4], [0.55, 0.43, 6.41], [4.28, 9.84, 8.53], [4.92, 1.78, 6.22], [5.65, 1.76, 8.57], [4.2, 7.86, 5.75], [3.64, 2.28, 2.47], [6.08, 6.04, 6.48], [5.89, 5.84, 9.68], [6.92, 9.66, 8.66], [2.69, 8.67, 0.22], [5.58, 8.41, 3.06], [7.51, 1.39, 0.05], [6.96, 3.68, 9.62], [9.35, 7.15, 1.49], [1.62, 8.26, 5.68], [0.51, 2.41, 5.15], [2.86, 2.16, 4.69], [1.99, 3.96, 6.17], [0.53, 2.54, 7.73], [9.97, 8.34, 7.6], [0.25, 4.55, 2.15], [6.93, 7.6, 4.87], [5.21, 7.64, 8.08], [9.27, 8.68, 5.35], [5.2, 5.99, 3.8], [1.03, 6.12, 6.79], [7.04, 4.54, 4.87], [2.53, 4.4, 3.29], [7.61, 2.18, 5.42], [0.98, 8.84, 2.21], [0.95, 2.06, 0.03], [0.53, 4.79, 4.5], [1.08, 2.25, 2.72], [3.43, 1.37, 0.16], [2.44, 3.96, 0.87], [4.5, 3.88, 9.15], [8.78, 2.96, 1.19], [6.15, 3.75, 7.26], [1.77, 6.34, 1.71], [9.12, 3.94, 6.19], [7.55, 9.22, 0.93], [5.41, 8.34, 0.31], [8.3, 8.6, 3.07], [3.46, 6.11, 9.67]]}}, "density": {"method": "The volume that VASP's r²SCAN gave after the learned potential's quench.", "known_error": "Against 31 measured amorphous metals it was 3% high on average, and its root-mean-square error in a change was 9%.", "g_per_cm3": 8.22}}